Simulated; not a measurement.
{"material": "amorphous Hf₀.₇Ga₀.₃O₁.₃₅N₀.₃₄ on 4H-SiC", "family": "amorphous insulators on GaN and silicon carbide", "design": {"channel": "4H-SiC", "host": "Hf", "guest": "Ga", "share": 0.3, "nitrogen": 0.2}, "what": "one periodic stack of amorphous Hf₀.₇Ga₀.₃O₁.₃₅N₀.₃₄ and 4H-SiC(0001), with two interfaces", "formula": "Ga11Hf26C120H24N15O58Si120", "method": "Quenched from the melt with the learned potential PET-MAD, and partly relaxed in r²SCAN with the channel's inner planes held. The barriers use this stack's line-up, HSE06 edges for the channel, and dielectric-dependent PBE0 edges for the vibrating glass. The channel is two mirrored halves, whose backs are capped with hydrogen and face each other across a gap.", "check_against_measurements": {"summary": "Barriers for holes were compared with 18 photoemission values from three groups, mostly of simple oxides on GaN. A change of insulator within one group's values was 0.63 eV off, against 1.03 eV for predicting no change, but among the metal oxides alone it was hardly better than predicting no change. Barriers for electrons failed the same check (1.6 eV off, no better than no change), and oxynitrides, the interface's own dipole and the other properties are unchecked.", "properties": {"barrier for holes": {"bar": "missed, with an error in a change of 0.63 eV, where 0.5 was allowed and predicting no change gives 1.03", "least_change_taken_as_resolved": "0.65 eV"}}, "failed": {"barrier for electrons": "an error in a change of 1.63 eV, against a bar of 0.50 and 1.60 for predicting no change"}}, "known_limit": "Against 12 measured cases on GaN and SiC, ten of this method's conduction edges were within about 0.8 eV, as often high as low. MgO's was about 3 eV too low, and that of an oxide of Al and Ti 1.5 eV too high. So a change in the barrier for electrons between insulators was no better than predicting none.", "caveats": ["By our own rule, a cell is partly crystallised if its cations' strongest Bragg peak is over half a perfect crystal's. Glassy ones have 0.15 to 0.4 of it, and some lie between.", "The hybrid's gaps of these glasses can miss those of real films by about 2 eV either way. Silica's is 9.9 eV against a measured 8.9 (Afanas'ev and Stesmans, 2000), and MgO's barriers on GaN are 2.3 eV for holes and 0.1 for electrons, against a measured 1.2 and 2.8 (Supardan and colleagues, 2019)."], "against_photoemission": "This very pair wasn't compared. In the check's HfO₂ on 4H-SiC, the insulator's conduction edge over the channel's valence edge is 0.23 eV above one group's measured value, and the barrier for holes is 0.57 eV above one group's measured value. Nitrogen moves the valence edge, and this design may miss by another amount.", "quench_ps": 13.8, "partly_crystallised": false, "strongest_bragg_peak_of_the_cations": 0.249, "barriers_ev": {"electrons": 0.492, "holes": 0.958}, "r2scan_gap_at_one_k_point_ev": 2.077, "largest_force_left_ev_angstrom": 0.126, "structure_from_learned_potential": {"lattice_angstrom": [[9.228, 5.328, 0.0], [-9.228, 5.328, 0.0], [0.0, 0.0, 43.782]], "sites_fractional": [["Si", 0.006, 0.5039, 0.629], ["Si", 0.1635, 0.8357, 0.626], ["Si", 0.9967, 0.0032, 0.6251], ["Si", 0.1694, 0.3381, 0.6255], ["Si", 0.3352, 0.6753, 0.6254], ["Si", 0.3292, 0.1663, 0.6247], ["Si", 0.5001, 0.4994, 0.6255], ["Si", 0.6624, 0.8343, 0.6249], ["Si", 0.4998, 0.0026, 0.6254], ["Si", 0.6634, 0.3313, 0.6281], ["Si", 0.8309, 0.6735, 0.6287], ["Si", 0.8314, 0.1687, 0.6244], ["C", 0.1657, 0.6698, 0.6118], ["C", 0.3318, 0.0005, 0.6116], ["C", 0.1657, 0.17, 0.6109], ["C", 0.3354, 0.5052, 0.6122], ["C", 0.4994, 0.8379, 0.6106], ["C", 0.4997, 0.3332, 0.6117], ["C", 0.6652, 0.6672, 0.6117], ["C", 0.8294, 0.0012, 0.6108], ["C", 0.6653, 0.1693, 0.6116], ["C", 0.8335, 0.5024, 0.6158], ["C", 0.9972, 0.8346, 0.612], ["C", 0.0008, 0.3362, 0.612], ["Si", 0.166, 0.667, 0.5687], ["Si", 0.3329, 0.9997, 0.5684], ["Si", 0.1664, 0.1674, 0.5682], ["Si", 0.3338, 0.501, 0.5685], ["Si", 0.4998, 0.8342, 0.568], ["Si", 0.5004, 0.3334, 0.5685], ["Si", 0.6668, 0.6666, 0.5686], ["Si", 0.8325, 0.0001, 0.5681], ["Si", 0.6662, 0.1673, 0.5684], ["Si", 0.8335, 0.5006, 0.5701], ["Si", 0.9991, 0.8328, 0.5688], ["Si", 0.0003, 0.3341, 0.5687], ["C", 0.1667, 0.5, 0.5542], ["C", 0.3333, 0.8333, 0.5542], ["C", 0.1667, 1.0, 0.5542], ["C", 0.3333, 0.3333, 0.5542], ["C", 0.5, 0.6667, 0.5542], ["C", 0.5, 0.1667, 0.5542], ["C", 0.6667, 0.5, 0.5542], ["C", 0.8333, 0.8333, 0.5542], ["C", 0.6667, 1.0, 0.5542], ["C", 0.8333, 0.3333, 0.5542], ["C", 0.0, 0.6667, 0.5542], ["C", 0.0, 0.1667, 0.5542], ["Si", 0.1667, 0.5, 0.5109], ["Si", 0.3333, 0.8333, 0.5109], ["Si", 0.1667, 1.0, 0.5109], ["Si", 0.3333, 0.3333, 0.5109], ["Si", 0.5, 0.6667, 0.5109], ["Si", 0.5, 0.1667, 0.5109], ["Si", 0.6667, 0.5, 0.5109], ["Si", 0.8333, 0.8333, 0.5109], ["Si", 0.6667, 1.0, 0.5109], ["Si", 0.8333, 0.3333, 0.5109], ["Si", 0.0, 0.6667, 0.5109], ["Si", 0.0, 0.1667, 0.5109], ["C", 0.1667, 0.6667, 0.4965], ["C", 0.3333, 0.0, 0.4965], ["C", 0.1667, 0.1667, 0.4965], ["C", 0.3333, 0.5, 0.4965], ["C", 0.5, 0.8333, 0.4965], ["C", 0.5, 0.3333, 0.4965], ["C", 0.6667, 0.6667, 0.4965], ["C", 0.8333, 0.0, 0.4965], ["C", 0.6667, 0.1667, 0.4965], ["C", 0.8333, 0.5, 0.4965], ["C", 0.0, 0.8333, 0.4965], ["C", 0.0, 0.3333, 0.4965], ["Si", 0.1667, 0.6667, 0.4534], ["Si", 0.3333, 0.0, 0.4534], ["Si", 0.1667, 0.1667, 0.4534], ["Si", 0.3333, 0.5, 0.4534], ["Si", 0.5, 0.8333, 0.4534], ["Si", 0.5, 0.3333, 0.4534], ["Si", 0.6667, 0.6667, 0.4534], ["Si", 0.8333, 0.0, 0.4534], ["Si", 0.6667, 0.1667, 0.4534], ["Si", 0.8333, 0.5, 0.4534], ["Si", 0.0, 0.8333, 0.4534], ["Si", 0.0, 0.3333, 0.4534], ["C", 1.0, 0.5, 0.4391], ["C", 0.1667, 0.8333, 0.4391], ["C", 0.0, 0.0, 0.4391], ["C", 0.1667, 0.3333, 0.4391], ["C", 0.3333, 0.6667, 0.4391], ["C", 0.3333, 0.1667, 0.4391], ["C", 0.5, 0.5, 0.4391], ["C", 0.6667, 0.8333, 0.4391], ["C", 0.5, 1.0, 0.4391], ["C", 0.6667, 0.3333, 0.4391], ["C", 0.8333, 0.6667, 0.4391], ["C", 0.8333, 0.1667, 0.4391], ["Si", 1.0, 0.5, 0.3959], ["Si", 0.1667, 0.8333, 0.3959], ["Si", 0.0, 0.0, 0.3959], ["Si", 0.1667, 0.3333, 0.3959], ["Si", 0.3333, 0.6667, 0.3959], ["Si", 0.3333, 0.1667, 0.3959], ["Si", 0.5, 0.5, 0.3959], ["Si", 0.6667, 0.8333, 0.3959], ["Si", 0.5, 1.0, 0.3959], ["Si", 0.6667, 0.3333, 0.3959], ["Si", 0.8333, 0.6667, 0.3959], ["Si", 0.8333, 0.1667, 0.3959], ["C", 0.1667, 0.6667, 0.3815], ["C", 0.3333, 0.0, 0.3815], ["C", 0.1667, 0.1667, 0.3815], ["C", 0.3333, 0.5, 0.3815], ["C", 0.5, 0.8333, 0.3815], ["C", 0.5, 0.3333, 0.3815], ["C", 0.6667, 0.6667, 0.3815], ["C", 0.8333, 0.0, 0.3815], ["C", 0.6667, 0.1667, 0.3815], ["C", 0.8333, 0.5, 0.3815], ["C", 0.0, 0.8333, 0.3815], ["C", 0.0, 0.3333, 0.3815], ["H", 0.1667, 0.6667, 0.357], ["H", 0.3333, 0.0, 0.357], ["H", 0.1667, 0.1667, 0.357], ["H", 0.3333, 0.5, 0.357], ["H", 0.5, 0.8333, 0.357], ["H", 0.5, 0.3333, 0.357], ["H", 0.6667, 0.6667, 0.357], ["H", 0.8333, 0.0, 0.357], ["H", 0.6667, 0.1667, 0.357], ["H", 0.8333, 0.5, 0.357], ["H", 0.0, 0.8333, 0.357], ["H", 0.0, 0.3333, 0.357], ["Si", 0.0, 0.4984, 0.0025], ["Si", 0.1686, 0.8348, 0.9991], ["Si", 0.9983, 0.9986, 0.0014], ["Si", 0.1608, 0.3275, 0.9989], ["Si", 0.3279, 0.6665, 0.9978], ["Si", 0.3311, 0.1652, 0.9993], ["Si", 0.5001, 0.4996, 0.0074], ["Si", 0.6702, 0.8324, 0.9971], ["Si", 0.501, 0.0026, 0.9985], ["Si", 0.6669, 0.3331, 1.0], ["Si", 0.8374, 0.6655, 0.9992], ["Si", 0.8316, 0.1634, 0.9988], ["C", 0.1667, 0.667, 0.0147], ["C", 0.3346, 0.0015, 0.014], ["C", 0.1662, 0.1662, 0.0144], ["C", 0.3305, 0.4991, 0.0121], ["C", 0.4994, 0.8312, 0.0117], ["C", 0.4987, 0.3317, 0.0143], ["C", 0.6685, 0.666, 0.0136], ["C", 0.8316, 0.998, 0.0144], ["C", 0.6663, 0.1662, 0.0144], ["C", 0.8327, 0.4994, 0.0147], ["C", 0.0008, 0.8326, 0.0143], ["C", 0.9992, 0.3303, 0.0147], ["Si", 0.1672, 0.6676, 0.0576], ["Si", 0.3335, 0.0002, 0.0571], ["Si", 0.1661, 0.1662, 0.0575], ["Si", 0.3321, 0.5002, 0.0576], ["Si", 0.5, 0.8336, 0.0562], ["Si", 0.4999, 0.3322, 0.0582], ["Si", 0.6678, 0.6676, 0.0579], ["Si", 0.8325, 0.9999, 0.0572], ["Si", 0.6667, 0.1662, 0.0572], ["Si", 0.8334, 0.4999, 0.0577], ["Si", 0.0006, 0.8331, 0.0574], ["Si", 0.9993, 0.3318, 0.0575], ["C", 0.1667, 0.5, 0.0718], ["C", 0.3333, 0.8333, 0.0718], ["C", 0.1667, 1.0, 0.0718], ["C", 0.3333, 0.3333, 0.0718], ["C", 0.5, 0.6667, 0.0718], ["C", 0.5, 0.1667, 0.0718], ["C", 0.6667, 0.5, 0.0718], ["C", 0.8333, 0.8333, 0.0718], ["C", 0.6667, 1.0, 0.0718], ["C", 0.8333, 0.3333, 0.0718], ["C", 0.0, 0.6667, 0.0718], ["C", 0.0, 0.1667, 0.0718], ["Si", 0.1667, 0.5, 0.115], ["Si", 0.3333, 0.8333, 0.115], ["Si", 0.1667, 1.0, 0.115], ["Si", 0.3333, 0.3333, 0.115], ["Si", 0.5, 0.6667, 0.115], ["Si", 0.5, 0.1667, 0.115], ["Si", 0.6667, 0.5, 0.115], ["Si", 0.8333, 0.8333, 0.115], ["Si", 0.6667, 1.0, 0.115], ["Si", 0.8333, 0.3333, 0.115], ["Si", 0.0, 0.6667, 0.115], ["Si", 0.0, 0.1667, 0.115], ["C", 0.1667, 0.6667, 0.1294], ["C", 0.3333, 0.0, 0.1294], ["C", 0.1667, 0.1667, 0.1294], ["C", 0.3333, 0.5, 0.1294], ["C", 0.5, 0.8333, 0.1294], ["C", 0.5, 0.3333, 0.1294], ["C", 0.6667, 0.6667, 0.1294], ["C", 0.8333, 0.0, 0.1294], ["C", 0.6667, 0.1667, 0.1294], ["C", 0.8333, 0.5, 0.1294], ["C", 0.0, 0.8333, 0.1294], ["C", 0.0, 0.3333, 0.1294], ["Si", 0.1667, 0.6667, 0.1725], ["Si", 0.3333, 0.0, 0.1725], ["Si", 0.1667, 0.1667, 0.1725], ["Si", 0.3333, 0.5, 0.1725], ["Si", 0.5, 0.8333, 0.1725], ["Si", 0.5, 0.3333, 0.1725], ["Si", 0.6667, 0.6667, 0.1725], ["Si", 0.8333, 0.0, 0.1725], ["Si", 0.6667, 0.1667, 0.1725], ["Si", 0.8333, 0.5, 0.1725], ["Si", 0.0, 0.8333, 0.1725], ["Si", 0.0, 0.3333, 0.1725], ["C", 1.0, 0.5, 0.1868], ["C", 0.1667, 0.8333, 0.1868], ["C", 0.0, 0.0, 0.1868], ["C", 0.1667, 0.3333, 0.1868], ["C", 0.3333, 0.6667, 0.1868], ["C", 0.3333, 0.1667, 0.1868], ["C", 0.5, 0.5, 0.1868], ["C", 0.6667, 0.8333, 0.1868], ["C", 0.5, 1.0, 0.1868], ["C", 0.6667, 0.3333, 0.1868], ["C", 0.8333, 0.6667, 0.1868], ["C", 0.8333, 0.1667, 0.1868], ["Si", 1.0, 0.5, 0.23], ["Si", 0.1667, 0.8333, 0.23], ["Si", 0.0, 0.0, 0.23], ["Si", 0.1667, 0.3333, 0.23], ["Si", 0.3333, 0.6667, 0.23], ["Si", 0.3333, 0.1667, 0.23], ["Si", 0.5, 0.5, 0.23], ["Si", 0.6667, 0.8333, 0.23], ["Si", 0.5, 1.0, 0.23], ["Si", 0.6667, 0.3333, 0.23], ["Si", 0.8333, 0.6667, 0.23], ["Si", 0.8333, 0.1667, 0.23], ["C", 0.1667, 0.6667, 0.2444], ["C", 0.3333, 0.0, 0.2444], ["C", 0.1667, 0.1667, 0.2444], ["C", 0.3333, 0.5, 0.2444], ["C", 0.5, 0.8333, 0.2444], ["C", 0.5, 0.3333, 0.2444], ["C", 0.6667, 0.6667, 0.2444], ["C", 0.8333, 0.0, 0.2444], ["C", 0.6667, 0.1667, 0.2444], ["C", 0.8333, 0.5, 0.2444], ["C", 0.0, 0.8333, 0.2444], ["C", 0.0, 0.3333, 0.2444], ["H", 0.1667, 0.6667, 0.2689], ["H", 0.3333, 0.0, 0.2689], ["H", 0.1667, 0.1667, 0.2689], ["H", 0.3333, 0.5, 0.2689], ["H", 0.5, 0.8333, 0.2689], ["H", 0.5, 0.3333, 0.2689], ["H", 0.6667, 0.6667, 0.2689], ["H", 0.8333, 0.0, 0.2689], ["H", 0.6667, 0.1667, 0.2689], ["H", 0.8333, 0.5, 0.2689], ["H", 0.0, 0.8333, 0.2689], ["H", 0.0, 0.3333, 0.2689], ["Hf", 0.9987, 0.9434, 0.8129], ["Hf", 0.8227, 0.0702, 0.8672], ["O", 0.6426, 0.3059, 0.6663], ["O", 0.3448, 0.0158, 0.896], ["N", 0.6941, 0.834, 0.9588], ["N", 0.551, 0.951, 0.7262], ["O", 0.4076, 0.3286, 0.8434], ["O", 0.3384, 0.6912, 0.6627], ["Hf", 0.3287, 0.9011, 0.6952], ["O", 0.5031, 0.1771, 0.785], ["N", 0.2222, 0.4614, 0.8396], ["Hf", 0.1733, 0.1677, 0.9358], ["O", 0.5297, 0.6044, 0.8312], ["Hf", 0.9834, 0.8724, 0.6966], ["N", 0.6414, 0.9362, 0.8449], ["N", 0.7353, 0.4517, 0.8431], ["Hf", 0.6728, 0.9872, 0.9339], ["O", 0.554, 0.5774, 0.8911], ["O", 0.1016, 0.2986, 0.7799], ["O", 0.4266, 0.4127, 0.7826], ["N", 0.3357, 0.1776, 0.9599], ["O", 0.0758, 0.9686, 0.9121], ["Hf", 0.3227, 0.9888, 0.8115], ["O", 0.0276, 0.7698, 0.7937], ["O", 0.8172, 0.959, 0.9048], ["O", 0.4714, 0.1308, 0.7134], ["N", 0.4989, 0.0044, 0.9585], ["Ga", 0.448, 0.4691, 0.7423], ["O", 0.1637, 0.8445, 0.664], ["O", 0.9418, 0.3839, 0.8034], ["Ga", 0.6353, 0.7983, 0.8194], ["O", 0.8469, 0.6769, 0.9622], ["O", 0.1781, 0.9257, 0.7201], ["O", 0.0523, 0.6343, 0.8448], ["O", 0.7226, 0.4875, 0.7813], ["O", 0.7689, 0.3295, 0.7265], ["O", 0.5775, 0.3096, 0.8959], ["N", 0.9915, 0.0125, 0.6631], ["Hf", 0.5034, 0.185, 0.9347], ["Hf", 0.7663, 0.9682, 0.7513], ["Ga", 0.824, 0.3287, 0.946], ["O", 0.8387, 0.1319, 0.718], ["N", 0.6784, 0.1244, 0.8949], ["Hf", 0.465, 0.2993, 0.692], ["O", 0.0367, 0.5078, 0.6657], ["Ga", 0.3344, 0.8378, 0.9401], ["O", 0.7828, 0.8343, 0.7166], ["O", 0.3273, 0.168, 0.6621], ["O", 0.3069, 0.633, 0.7907], ["O", 0.9011, 0.2813, 0.8581], ["Hf", 0.1472, 0.1618, 0.759], ["Hf", 0.1111, 0.7586, 0.7514], ["O", 0.5054, 0.4883, 0.6637], ["Hf", 0.2058, 0.5402, 0.6939], ["Hf", 0.8665, 0.833, 0.9341], ["O", 0.8073, 0.7874, 0.833], ["Ga", 0.0355, 0.3046, 0.826], ["N", 0.2363, 0.7097, 0.721], ["O", 0.1559, 0.3194, 0.9614], ["N", 0.4333, 0.6112, 0.7206], ["O", 0.9908, 0.1109, 0.8367], ["Hf", 0.4139, 0.7568, 0.752], ["O", 0.2997, 0.6573, 0.96], ["O", 0.641, 0.8192, 0.6617], ["Ga", 0.7868, 0.5077, 0.7392], ["O", 0.3328, 0.8326, 0.8399], ["Hf", 0.9111, 0.5504, 0.8093], ["O", 0.8221, 0.6957, 0.6663], ["Hf", 0.6241, 0.6782, 0.6924], ["O", 0.1787, 0.8352, 0.9623], ["N", 0.8242, 0.1623, 0.9598], ["O", 0.6052, 0.805, 0.7776], ["O", 0.7642, 0.1355, 0.7725], ["O", 0.5032, 0.0056, 0.6635], ["Ga", 0.355, 0.5008, 0.8074], ["O", 0.9084, 0.4249, 0.9097], ["O", 0.4803, 0.1267, 0.8418], ["O", 0.2892, 0.252, 0.8967], ["O", 0.3273, 0.2851, 0.7265], ["O", 0.1829, 0.7247, 0.9082], ["Hf", 0.1138, 0.8435, 0.8844], ["N", 0.6615, 0.333, 0.9611], ["Hf", 0.9314, 0.3212, 0.757], ["Hf", 0.3559, 0.4487, 0.8757], ["O", 0.6155, 0.4907, 0.7197], ["O", 0.0533, 0.0742, 0.7186], ["O", 0.1568, 0.9508, 0.8449], ["O", 0.0839, 0.3648, 0.7207], ["O", 0.2162, 0.453, 0.9042], ["Hf", 0.0058, 0.1821, 0.688], ["O", 0.8272, 0.1731, 0.6625], ["O", 0.9251, 0.6917, 0.7252], ["O", 0.2119, 0.0812, 0.7928], ["O", 0.9951, 0.4878, 0.9651], ["N", 0.3321, 0.8909, 0.7718], ["Hf", 0.6752, 0.15, 0.697], ["O", 0.8852, 0.7208, 0.8927], ["N", 0.9426, 0.9934, 0.7737], ["O", 0.4713, 0.8421, 0.9094], ["Ga", 0.7644, 0.3266, 0.8773], ["Hf", 0.4957, 0.9581, 0.872], ["Hf", 0.5585, 0.35, 0.8106], ["O", 0.175, 0.3489, 0.6636], ["Ga", 0.2193, 0.6378, 0.832], ["O", 0.0046, 0.0025, 0.9635], ["Hf", 0.7156, 0.6179, 0.8642], ["Ga", 0.4058, 0.1958, 0.8731], ["O", 0.9775, 0.5382, 0.7607], ["Hf", 0.1194, 0.5329, 0.9265], ["Ga", 0.5016, 0.0614, 0.7543]]}, "structure_after_r2scan": {"lattice_angstrom": [[9.228, 5.328, 0.0], [-9.228, 5.328, 0.0], [0.0, 0.0, 43.782]], "sites_fractional": [["Si", 0.0071, 0.5023, 0.6289], ["Si", 0.1643, 0.8343, 0.6259], ["Si", 0.9977, 0.0012, 0.6253], ["Si", 0.1699, 0.3363, 0.6253], ["Si", 0.3358, 0.6751, 0.6255], ["Si", 0.3303, 0.1648, 0.6246], ["Si", 0.5011, 0.4976, 0.6255], ["Si", 0.663, 0.8321, 0.625], ["Si", 0.5019, 0.0013, 0.6254], ["Si", 0.6654, 0.3297, 0.628], ["Si", 0.8323, 0.6713, 0.6283], ["Si", 0.8331, 0.1671, 0.6247], ["C", 0.1663, 0.6686, 0.6118], ["C", 0.3331, 0.9992, 0.6117], ["C", 0.1666, 0.1686, 0.6109], ["C", 0.3362, 0.5045, 0.6125], ["C", 0.5005, 0.8364, 0.6106], ["C", 0.5008, 0.3317, 0.6116], ["C", 0.6662, 0.6657, 0.6116], ["C", 0.8302, 0.9994, 0.6111], ["C", 0.6673, 0.168, 0.6116], ["C", 0.8347, 0.501, 0.6157], ["C", 0.9985, 0.8333, 0.6118], ["C", 0.0014, 0.3347, 0.612], ["Si", 0.1661, 0.6668, 0.5687], ["Si", 0.3331, 0.9994, 0.5684], ["Si", 0.1664, 0.167, 0.5682], ["Si", 0.334, 0.501, 0.5687], ["Si", 0.4999, 0.8339, 0.568], ["Si", 0.5006, 0.3331, 0.5685], ["Si", 0.6669, 0.6663, 0.5686], ["Si", 0.8325, 0.9997, 0.5683], ["Si", 0.6666, 0.1669, 0.5684], ["Si", 0.8337, 0.5002, 0.57], ["Si", 0.9993, 0.8327, 0.5687], ["Si", 0.0003, 0.3338, 0.5687], ["C", 0.1667, 0.5, 0.5542], ["C", 0.3333, 0.8333, 0.5542], ["C", 0.1667, 1.0, 0.5542], ["C", 0.3333, 0.3333, 0.5542], ["C", 0.5, 0.6667, 0.5542], ["C", 0.5, 0.1667, 0.5542], ["C", 0.6667, 0.5, 0.5542], ["C", 0.8333, 0.8333, 0.5542], ["C", 0.6667, 1.0, 0.5542], ["C", 0.8333, 0.3333, 0.5542], ["C", 0.0, 0.6667, 0.5542], ["C", 0.0, 0.1667, 0.5542], ["Si", 0.1667, 0.5, 0.5109], ["Si", 0.3333, 0.8333, 0.5109], ["Si", 0.1667, 1.0, 0.5109], ["Si", 0.3333, 0.3333, 0.5109], ["Si", 0.5, 0.6667, 0.5109], ["Si", 0.5, 0.1667, 0.5109], ["Si", 0.6667, 0.5, 0.5109], ["Si", 0.8333, 0.8333, 0.5109], ["Si", 0.6667, 1.0, 0.5109], ["Si", 0.8333, 0.3333, 0.5109], ["Si", 0.0, 0.6667, 0.5109], ["Si", 0.0, 0.1667, 0.5109], ["C", 0.1667, 0.6667, 0.4965], ["C", 0.3333, 0.0, 0.4965], ["C", 0.1667, 0.1667, 0.4965], ["C", 0.3333, 0.5, 0.4965], ["C", 0.5, 0.8333, 0.4965], ["C", 0.5, 0.3333, 0.4965], ["C", 0.6667, 0.6667, 0.4965], ["C", 0.8333, 0.0, 0.4965], ["C", 0.6667, 0.1667, 0.4965], ["C", 0.8333, 0.5, 0.4965], ["C", 0.0, 0.8333, 0.4965], ["C", 0.0, 0.3333, 0.4965], ["Si", 0.1667, 0.6667, 0.4534], ["Si", 0.3333, 0.0, 0.4534], ["Si", 0.1667, 0.1667, 0.4534], ["Si", 0.3333, 0.5, 0.4534], ["Si", 0.5, 0.8333, 0.4534], ["Si", 0.5, 0.3333, 0.4534], ["Si", 0.6667, 0.6667, 0.4534], ["Si", 0.8333, 0.0, 0.4534], ["Si", 0.6667, 0.1667, 0.4534], ["Si", 0.8333, 0.5, 0.4534], ["Si", 0.0, 0.8333, 0.4534], ["Si", 0.0, 0.3333, 0.4534], ["C", 1.0, 0.5, 0.4391], ["C", 0.1667, 0.8333, 0.4391], ["C", 0.0, 0.0, 0.4391], ["C", 0.1667, 0.3333, 0.4391], ["C", 0.3333, 0.6667, 0.4391], ["C", 0.3333, 0.1667, 0.4391], ["C", 0.5, 0.5, 0.4391], ["C", 0.6667, 0.8333, 0.4391], ["C", 0.5, 1.0, 0.4391], ["C", 0.6667, 0.3333, 0.4391], ["C", 0.8333, 0.6667, 0.4391], ["C", 0.8333, 0.1667, 0.4391], ["Si", 1.0, 0.5, 0.3959], ["Si", 0.1667, 0.8333, 0.3959], ["Si", 0.0, 0.0, 0.3959], ["Si", 0.1667, 0.3333, 0.3959], ["Si", 0.3333, 0.6667, 0.3959], ["Si", 0.3333, 0.1667, 0.3959], ["Si", 0.5, 0.5, 0.3959], ["Si", 0.6667, 0.8333, 0.3959], ["Si", 0.5, 1.0, 0.3959], ["Si", 0.6667, 0.3333, 0.3959], ["Si", 0.8333, 0.6667, 0.3959], ["Si", 0.8333, 0.1667, 0.3959], ["C", 0.1667, 0.6667, 0.3815], ["C", 0.3333, 0.0, 0.3815], ["C", 0.1667, 0.1667, 0.3815], ["C", 0.3333, 0.5, 0.3815], ["C", 0.5, 0.8333, 0.3815], ["C", 0.5, 0.3333, 0.3815], ["C", 0.6667, 0.6667, 0.3815], ["C", 0.8333, 0.0, 0.3815], ["C", 0.6667, 0.1667, 0.3815], ["C", 0.8333, 0.5, 0.3815], ["C", 0.0, 0.8333, 0.3815], ["C", 0.0, 0.3333, 0.3815], ["H", 0.1667, 0.6667, 0.357], ["H", 0.3333, 0.0, 0.357], ["H", 0.1667, 0.1667, 0.357], ["H", 0.3333, 0.5, 0.357], ["H", 0.5, 0.8333, 0.357], ["H", 0.5, 0.3333, 0.357], ["H", 0.6667, 0.6667, 0.357], ["H", 0.8333, 0.0, 0.357], ["H", 0.6667, 0.1667, 0.357], ["H", 0.8333, 0.5, 0.357], ["H", 0.0, 0.8333, 0.357], ["H", 0.0, 0.3333, 0.357], ["Si", 0.0003, 0.4985, 0.0019], ["Si", 0.1696, 0.8338, 0.9984], ["Si", 0.9999, 0.0003, 0.0011], ["Si", 0.1605, 0.329, 0.9998], ["Si", 0.3289, 0.6642, 0.9984], ["Si", 0.3292, 0.166, 0.9997], ["Si", 0.5006, 0.4992, 0.0072], ["Si", 0.6724, 0.8324, 0.997], ["Si", 0.5006, 0.0021, 0.9978], ["Si", 0.6652, 0.3321, 0.9997], ["Si", 0.8377, 0.665, 0.9994], ["Si", 0.831, 0.1639, 0.9987], ["C", 0.1668, 0.6662, 0.0145], ["C", 0.3342, 0.0012, 0.0137], ["C", 0.1654, 0.167, 0.0148], ["C", 0.3314, 0.4985, 0.013], ["C", 0.5002, 0.8312, 0.0115], ["C", 0.4984, 0.3317, 0.0146], ["C", 0.6687, 0.6655, 0.0138], ["C", 0.8329, 0.9989, 0.0143], ["C", 0.6655, 0.1657, 0.0143], ["C", 0.8328, 0.4985, 0.0145], ["C", 0.002, 0.8334, 0.0139], ["C", 0.9984, 0.3311, 0.0149], ["Si", 0.167, 0.6674, 0.0573], ["Si", 0.3333, 0.0, 0.0568], ["Si", 0.1658, 0.1662, 0.0576], ["Si", 0.3324, 0.4999, 0.0579], ["Si", 0.5001, 0.8336, 0.056], ["Si", 0.4999, 0.3323, 0.0582], ["Si", 0.6677, 0.6673, 0.0578], ["Si", 0.8328, 0.0001, 0.057], ["Si", 0.6664, 0.1661, 0.057], ["Si", 0.8334, 0.4996, 0.0574], ["Si", 0.001, 0.8332, 0.057], ["Si", 0.9989, 0.3318, 0.0575], ["C", 0.1667, 0.5, 0.0718], ["C", 0.3333, 0.8333, 0.0718], ["C", 0.1667, 1.0, 0.0718], ["C", 0.3333, 0.3333, 0.0718], ["C", 0.5, 0.6667, 0.0718], ["C", 0.5, 0.1667, 0.0718], ["C", 0.6667, 0.5, 0.0718], ["C", 0.8333, 0.8333, 0.0718], ["C", 0.6667, 1.0, 0.0718], ["C", 0.8333, 0.3333, 0.0718], ["C", 0.0, 0.6667, 0.0718], ["C", 0.0, 0.1667, 0.0718], ["Si", 0.1667, 0.5, 0.115], ["Si", 0.3333, 0.8333, 0.115], ["Si", 0.1667, 1.0, 0.115], ["Si", 0.3333, 0.3333, 0.115], ["Si", 0.5, 0.6667, 0.115], ["Si", 0.5, 0.1667, 0.115], ["Si", 0.6667, 0.5, 0.115], ["Si", 0.8333, 0.8333, 0.115], ["Si", 0.6667, 1.0, 0.115], ["Si", 0.8333, 0.3333, 0.115], ["Si", 0.0, 0.6667, 0.115], ["Si", 0.0, 0.1667, 0.115], ["C", 0.1667, 0.6667, 0.1294], ["C", 0.3333, 0.0, 0.1294], ["C", 0.1667, 0.1667, 0.1294], ["C", 0.3333, 0.5, 0.1294], ["C", 0.5, 0.8333, 0.1294], ["C", 0.5, 0.3333, 0.1294], ["C", 0.6667, 0.6667, 0.1294], ["C", 0.8333, 0.0, 0.1294], ["C", 0.6667, 0.1667, 0.1294], ["C", 0.8333, 0.5, 0.1294], ["C", 0.0, 0.8333, 0.1294], ["C", 0.0, 0.3333, 0.1294], ["Si", 0.1667, 0.6667, 0.1725], ["Si", 0.3333, 0.0, 0.1725], ["Si", 0.1667, 0.1667, 0.1725], ["Si", 0.3333, 0.5, 0.1725], ["Si", 0.5, 0.8333, 0.1725], ["Si", 0.5, 0.3333, 0.1725], ["Si", 0.6667, 0.6667, 0.1725], ["Si", 0.8333, 0.0, 0.1725], ["Si", 0.6667, 0.1667, 0.1725], ["Si", 0.8333, 0.5, 0.1725], ["Si", 0.0, 0.8333, 0.1725], ["Si", 0.0, 0.3333, 0.1725], ["C", 1.0, 0.5, 0.1868], ["C", 0.1667, 0.8333, 0.1868], ["C", 0.0, 0.0, 0.1868], ["C", 0.1667, 0.3333, 0.1868], ["C", 0.3333, 0.6667, 0.1868], ["C", 0.3333, 0.1667, 0.1868], ["C", 0.5, 0.5, 0.1868], ["C", 0.6667, 0.8333, 0.1868], ["C", 0.5, 1.0, 0.1868], ["C", 0.6667, 0.3333, 0.1868], ["C", 0.8333, 0.6667, 0.1868], ["C", 0.8333, 0.1667, 0.1868], ["Si", 1.0, 0.5, 0.23], ["Si", 0.1667, 0.8333, 0.23], ["Si", 0.0, 0.0, 0.23], ["Si", 0.1667, 0.3333, 0.23], ["Si", 0.3333, 0.6667, 0.23], ["Si", 0.3333, 0.1667, 0.23], ["Si", 0.5, 0.5, 0.23], ["Si", 0.6667, 0.8333, 0.23], ["Si", 0.5, 1.0, 0.23], ["Si", 0.6667, 0.3333, 0.23], ["Si", 0.8333, 0.6667, 0.23], ["Si", 0.8333, 0.1667, 0.23], ["C", 0.1667, 0.6667, 0.2444], ["C", 0.3333, 0.0, 0.2444], ["C", 0.1667, 0.1667, 0.2444], ["C", 0.3333, 0.5, 0.2444], ["C", 0.5, 0.8333, 0.2444], ["C", 0.5, 0.3333, 0.2444], ["C", 0.6667, 0.6667, 0.2444], ["C", 0.8333, 0.0, 0.2444], ["C", 0.6667, 0.1667, 0.2444], ["C", 0.8333, 0.5, 0.2444], ["C", 0.0, 0.8333, 0.2444], ["C", 0.0, 0.3333, 0.2444], ["H", 0.1667, 0.6667, 0.2689], ["H", 0.3333, 0.0, 0.2689], ["H", 0.1667, 0.1667, 0.2689], ["H", 0.3333, 0.5, 0.2689], ["H", 0.5, 0.8333, 0.2689], ["H", 0.5, 0.3333, 0.2689], ["H", 0.6667, 0.6667, 0.2689], ["H", 0.8333, 0.0, 0.2689], ["H", 0.6667, 0.1667, 0.2689], ["H", 0.8333, 0.5, 0.2689], ["H", 0.0, 0.8333, 0.2689], ["H", 0.0, 0.3333, 0.2689], ["Hf", 0.0118, 0.929, 0.8138], ["Hf", 0.8288, 0.0484, 0.8663], ["O", 0.6472, 0.3035, 0.666], ["O", 0.3514, 0.991, 0.8974], ["N", 0.7025, 0.8341, 0.9589], ["N", 0.5588, 0.9488, 0.7272], ["O", 0.4084, 0.2977, 0.8437], ["O", 0.338, 0.6953, 0.6629], ["Hf", 0.3314, 0.8918, 0.6942], ["O", 0.5142, 0.171, 0.7863], ["N", 0.2336, 0.4433, 0.8399], ["Hf", 0.173, 0.1762, 0.934], ["O", 0.5505, 0.5691, 0.8251], ["Hf", 0.9911, 0.8677, 0.6963], ["N", 0.6472, 0.8957, 0.846], ["N", 0.7425, 0.4375, 0.8426], ["Hf", 0.6788, 0.9856, 0.9335], ["O", 0.5494, 0.5594, 0.8876], ["O", 0.1113, 0.283, 0.7796], ["O", 0.4174, 0.3862, 0.7802], ["N", 0.3297, 0.1835, 0.9607], ["O", 0.0887, 0.9665, 0.9128], ["Hf", 0.3291, 0.9708, 0.8126], ["O", 0.0471, 0.7606, 0.7952], ["O", 0.8333, 0.9593, 0.9061], ["O", 0.4753, 0.1254, 0.7131], ["N", 0.4976, 0.0034, 0.9577], ["Ga", 0.4489, 0.4601, 0.7409], ["O", 0.1636, 0.8413, 0.664], ["O", 0.9689, 0.3875, 0.8029], ["Ga", 0.6473, 0.7704, 0.8175], ["O", 0.8483, 0.673, 0.9625], ["O", 0.1858, 0.9207, 0.7205], ["O", 0.0577, 0.6131, 0.8454], ["O", 0.7315, 0.485, 0.7806], ["O", 0.7728, 0.3198, 0.7273], ["O", 0.5953, 0.292, 0.8956], ["N", 0.9952, 0.0087, 0.6634], ["Hf", 0.4888, 0.1795, 0.9352], ["Hf", 0.7835, 0.9618, 0.752], ["Ga", 0.8202, 0.33, 0.9459], ["O", 0.8428, 0.1234, 0.7181], ["N", 0.6875, 0.1003, 0.8915], ["Hf", 0.4712, 0.2945, 0.691], ["O", 0.0392, 0.5061, 0.6656], ["Ga", 0.3368, 0.8265, 0.9394], ["O", 0.79, 0.8278, 0.7163], ["O", 0.3295, 0.1643, 0.6619], ["O", 0.3181, 0.6202, 0.7905], ["O", 0.9059, 0.2605, 0.8558], ["Hf", 0.1599, 0.1471, 0.7595], ["Hf", 0.1174, 0.751, 0.7511], ["O", 0.509, 0.485, 0.6635], ["Hf", 0.2082, 0.5355, 0.6933], ["Hf", 0.8784, 0.8334, 0.9346], ["O", 0.8212, 0.7649, 0.8327], ["Ga", 0.0434, 0.2883, 0.8251], ["N", 0.2434, 0.7045, 0.7211], ["O", 0.1543, 0.3279, 0.9623], ["N", 0.4384, 0.6055, 0.7197], ["O", 0.0029, 0.0957, 0.8369], ["Hf", 0.4249, 0.7516, 0.7519], ["O", 0.3032, 0.6473, 0.9605], ["O", 0.6421, 0.815, 0.6619], ["Ga", 0.7935, 0.5011, 0.7385], ["O", 0.3385, 0.8093, 0.8396], ["Hf", 0.9215, 0.5423, 0.8095], ["O", 0.8257, 0.6921, 0.6659], ["Hf", 0.6319, 0.6746, 0.6918], ["O", 0.1833, 0.8319, 0.9616], ["N", 0.8225, 0.1634, 0.9597], ["O", 0.6178, 0.7944, 0.7765], ["O", 0.7955, 0.1301, 0.7747], ["O", 0.5072, 0.0033, 0.6634], ["Ga", 0.3594, 0.4829, 0.8062], ["O", 0.9179, 0.4036, 0.9093], ["O", 0.4894, 0.0915, 0.8432], ["O", 0.3251, 0.2324, 0.9003], ["O", 0.3291, 0.2771, 0.7245], ["O", 0.1841, 0.6938, 0.9092], ["Hf", 0.1252, 0.8322, 0.8871], ["N", 0.6548, 0.3286, 0.9607], ["Hf", 0.9441, 0.3166, 0.7569], ["Hf", 0.3557, 0.4122, 0.8753], ["O", 0.6204, 0.4838, 0.7194], ["O", 0.0553, 0.0665, 0.7192], ["O", 0.1651, 0.9319, 0.847], ["O", 0.0898, 0.3619, 0.7205], ["O", 0.2019, 0.3855, 0.9064], ["Hf", 0.0109, 0.1765, 0.6885], ["O", 0.8327, 0.1702, 0.6627], ["O", 0.9318, 0.6851, 0.7245], ["O", 0.2215, 0.0675, 0.7943], ["O", 0.9957, 0.4869, 0.9643], ["N", 0.3382, 0.8811, 0.772], ["Hf", 0.6808, 0.1428, 0.6975], ["O", 0.8918, 0.7122, 0.8941], ["N", 0.9568, 0.9751, 0.7739], ["O", 0.4786, 0.8278, 0.9112], ["Ga", 0.7743, 0.3057, 0.8761], ["Hf", 0.5023, 0.9283, 0.8712], ["Hf", 0.5677, 0.3538, 0.8088], ["O", 0.1757, 0.3445, 0.6634], ["Ga", 0.2225, 0.6163, 0.8314], ["O", 0.0121, 0.0092, 0.9632], ["Hf", 0.7258, 0.6025, 0.8647], ["Ga", 0.4257, 0.1728, 0.8723], ["O", 0.9814, 0.531, 0.7601], ["Hf", 0.1271, 0.5009, 0.9284], ["Ga", 0.4962, 0.0537, 0.7538]]}, "definitions": "The barrier for holes is the channel's valence edge less the insulator's, and that for electrons is the insulator's conduction edge less the channel's. By our own rule, the glass's valence edge passes over one filled level for every 20 anions, which in oxides usually puts it 0.2 to 0.7 eV under the highest, and with nitrogen can put it further. Its conduction edge passes over up to as many empty levels that are spread over fewer than ten atoms.", "run_times": ["r²SCAN and HSE06 on the channel's crystal (8 atoms): 8 s on 16 vCPUs (Intel Xeon).", "melt, quench and vibrations of the glass with PET-MAD, 6 runs (107 atoms): 1,908 to 2,082 s each on 4 vCPUs (AMD EPYC).", "r²SCAN relaxation of the glass in the DFT code, 6 runs (107 atoms): 168 to 627 s each on 16 vCPUs (AMD EPYC, Intel Xeon).", "levels of the glass in the DFT code, once with HSE06 and twice with dielectric-dependent PBE0, 6 runs (107 atoms): 485 to 1,202 s each on 16 vCPUs (AMD EPYC, Intel Xeon).", "melt and quench of the insulator on the channel with PET-MAD, 10 runs (278 atoms): 1,210 to 4,407 s each on 16 vCPUs (AMD EPYC).", "r²SCAN relaxation of the stack in the DFT code, 10 runs (374 atoms): 203 to 678 s each on 16 vCPUs (AMD EPYC, Intel Xeon)."]}